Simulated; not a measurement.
{"formula": "LaZrIn2", "space_group": "Pmmm", "property": "plasma frequency and Fermi velocity", "method": {"name": "r²SCAN", "program": "The DFT code and BoltzTraP2 26.3.1", "known_error": "In our tests on 28 metals, its plasma frequencies missed the measured ones by 13% in the median and were mostly too high, most of all in the magnets Fe and FeSn, at 1.7 and 2.6 times the measured."}, "notes": ["BoltzTraP2 interpolated the bands from 7990 irreducible k-points. The sums over the Fermi surface are at 300 K, without spin–orbit coupling. The plasma frequency is Drude's, unscreened. All electrons are taken to have one mean free path λ, which isn't calculated. Correlations that make electrons heavier are left out.", "These are the figures of the magnetic order that is given, and can change much with that order."], "caution": "The crystal's structure or ground state is in some doubt; see the notes after the results.", "values": {"plasma_frequency_eV": 3.63, "rms_fermi_velocity_1e5_m_per_s": 4.84, "resistivity_times_mean_free_path_1e-16_ohm_m2": 20.5, "lowest_plasma_frequency_eV": 2.99, "highest_plasma_frequency_eV": 4.35, "resistivity_times_mean_free_path_along_best_axis_1e-16_ohm_m2": 14.8, "resistivity_times_mean_free_path_along_worst_axis_1e-16_ohm_m2": 31.0, "spin_polarisation_of_current_percent": 15}, "structure": {"cell": {"a": 3.281, "b": 4.438, "c": 7.138}, "sites": [["La", "1a", 0, 0, 0], ["Zr", "1c", 0, 0, 0.5], ["In", "2t", 0.5, 0.5, 0.2872]], "relaxed_in": "r²SCAN", "starting_structure": "a calculated one from the Alexandria database"}, "ground_state": {"method": "r²SCAN", "program": "dft", "energy_above_hull_meV_per_atom": 72, "magnetic_order": "ferrimagnetic"}, "notes_on_the_results": {"notes": ["The plasma frequency is 4.35 eV along a, 3.40 along c and 2.99 along b, with a root mean square of 3.63.", "The resistivity times λ is 14.8 × 10⁻¹⁶ Ω m² along a, 21.8 along c and 31.0 along b, with a harmonic mean of 20.5.", "The mean plasma frequency is 2.74 eV for the majority spin and 2.37 eV for the minority spin, which add in squares. In these sums the two spins have 0.31 and 0.25 states per eV and atom, with root-mean-square velocities of 4.92 and 4.73 × 10⁵ m/s. With one relaxation time, the current's spin polarisation is 15%, in favour of the majority spin.", "The remaining notes are on the crystal's structure and ground state.", "DFT often gives a metal weak moments that the real one lacks, so this one's may not be real."]}, "run_times": {"this_property": ["r²SCAN single point with band energies, 19 runs (8 atoms, 500 k-points, spin-polarised): from 19 s (bands at 80 k-points) to 1.7 min (bands at 1,141 k-points) on 16 vCPUs, summing to 19 min.", "BoltzTraP2, band interpolation and Boltzmann transport, 5 runs (8 atoms, 12 bands): from 4 s (80 irreducible k-points) to 52 s (2,947 irreducible k-points) on 4 vCPUs (AMD EPYC), summing to 81 s.", "BoltzTraP2, band interpolation and Boltzmann transport (8 atoms, 12 bands, 7,990 irreducible k-points): 4.8 min on 32 vCPUs (AMD EPYC).", "Together these used 7.6 vCPU-hours."]}}